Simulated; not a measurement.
{"molecule": "As(O)H2", "what": "The cross section and rate for the ionisation of dihydridooxoarsenic by electrons, with its polarisability, in the gas", "formula": "H2AsO", "about": "Each species is calculated as one molecule in vacuum, in its lowest form found. Molecules are chosen to fill series, and some have never been made.", "series": ["The ions of M(O)H2, in the gas", "The ions of As(O)X2, in the gas", "The ions of As(O)Hₙ, in the gas"], "method": {"structure": "The lowest form found of the neutral, a doublet, from starts that the learned potential OrbMol-v2 proposed. It was relaxed in ωB97X-D3(BJ), in PySCF.", "cross_section": "The binary-encounter-Bethe (BEB) model of Kim and Rudd (Phys. Rev. A 50, 3954), a formula with no fitted constant, on the binding and kinetic energies of Hartree–Fock orbitals from PySCF 2.15.1. Those are in def2-TZVP. The level with the largest share (94%) of the orbital that ωB97X-D3(BJ)'s ion lacks is moved to ωB97M-V's vertical ionisation energy, as is any that lies above that, and the others keep Hartree–Fock's energies, which are often too deep. The rates depend strongly on those levels, so they're rougher than the peak. It's the total over all the ions that a collision gives, but leaves out excitation followed by autoionisation. Orbitals of like energies are listed together. Atoms beyond Ne have that basis uncontracted, and SBKJC core potentials, after Huo and Kim (Chem. Phys. Lett. 319, 576). Ionisation from those cores is left out.", "on_G₀W₀'s_levels": "The same sum, on ωB97X-D3(BJ)'s orbitals in that basis, with their binding energies from PySCF's G₀W₀ (density-fitted, by analytic continuation), and with no level moved. Each estimates a band of the photoelectron spectrum, without spin–orbit coupling, though beyond about 20 eV a real band often breaks up into satellites. Levels that DFT puts deeper than 40 eV only keep DFT's energies, and are marked so. A level's make-up is Löwdin's, in the free atoms' orbitals. Each spin has levels of its own, which only roughly stand for the ion's multiplets.", "dipole_and_polarisability": "ωB97M-V without its VV10 term, in PySCF, with all electrons in x2c-TZVPPall and diffuse functions. The polarisability is the electronic part alone, from the dipole in small static fields."}, "checks_against_measurements": ["On 13 measured peak cross sections of main-group molecules (etchants, CO2 and halides of Si, Ga, Ge and Sn), BEB on Hartree–Fock's levels is off by a mean of 1.54 Å² (20.6%), and it misses the limits that were set beforehand (20% in values, 50% in their differences, and 85% of those with the right sign). Its mean signed error is -9.8%, and its largest is 3.71 Å². Its differences between related molecules are 38% off, and 10 of the 11 that are clearly not zero have the right sign. On those 13, BEB on G₀W₀'s levels is off by 22.7%, and misses the limits too. On 7 more (alcohols, oxides of nitrogen and C2H2), which are too few to judge, the two are off by 12.5% and 20.6%, or 16.1% and 19.5% with a rough value for SiMe4.", "The rates, and the cross sections away from the peak, aren't checked.", "On 240 measured photoelectron bands up to 20 eV, of 50 small closed-shell molecules with no metal (matched in order), G₀W₀ is off by a mean of 0.24 eV (1.6%) and at most 1.0 eV, which passes the limit of 3% that was set beforehand. On 58 measured first bands of closed shells, many with heavy atoms, G₀W₀ is off by a mean of 0.15 eV (1.3%) and at most 0.5 eV, which passes the limit of 3% that was set beforehand. Radicals' aren't checked.", "On 16 measured polarisabilities (of hydrides, halides, three metallocenes and OsO4), ωB97M-V is off by a mean of 0.31 Å³ (3.6%), which passes the limit of 6% that was set beforehand, as do its trends. It had no case like this one, so this counts as unchecked."], "doubts": ["Some of these results are doubtful; see the notes after them."], "vertical_ionisation_energy_eV": {"ωB97M-V": 10.12, "PBE0-D3(BJ)": 10.18, "r²SCAN-D4": 10.18, "B2GP-PLYP-D3(BJ)": 10.23, "CCSD(T)": 9.93}, "Hartree–Fock_orbitals_[binding_eV,kinetic_eV,electrons]": [[10.2, 19.4, 1, "moved to the ionisation energy"], [10.6, 18.4, 1], [12.7, 40.7, 1], [13.5, 34.9, 1], [15.2, 46.8, 1], [15.7, 33.9, 1], [16.0, 51.3, 1], [16.4, 43.0, 1], [18.2, 60.8, 1], [22.1, 23.9, 1], [22.8, 22.0, 1], [33.9, 67.2, 1], [37.5, 76.1, 1], [560.7, 794.6, 2]], "BEB_cross_section_Å²": {"12 eV": 0.266, "15 eV": 0.844, "20 eV": 2.02, "30 eV": 3.76, "50 eV": 5.15, "70 eV": 5.44, "100 eV": 5.28, "200 eV": 4.19, "500 eV": 2.46, "1000 eV": 1.49}, "its_peak": {"eV": 73, "Å²": 5.44}, "BEB_rate_coefficient_for_Maxwellian_electrons_m³_per_s": {"kT = 2 eV": {"value": 1.4e-16, "with_the_methods'_highest_and_lowest_ionisation_energies": [1.3e-16, 1.5e-16]}, "kT = 3 eV": {"value": 1.1e-15, "with_the_methods'_highest_and_lowest_ionisation_energies": [1.1e-15, 1.2e-15]}, "kT = 5 eV": {"value": 7.4e-15, "with_the_methods'_highest_and_lowest_ionisation_energies": [7.3e-15, 7.5e-15]}, "kT = 10 eV": {"value": 3.8e-14, "with_the_methods'_highest_and_lowest_ionisation_energies": [3.8e-14, 3.9e-14]}}, "on_G₀W₀'s_levels": {"G₀W₀_levels_[binding_eV,kinetic_eV,electrons,make-up]": [[10.2, 30.6, 1, "49% As 4p, 26% O 2p"], [10.9, 53.4, 1, "79% O 2p"], [11.3, 31.9, 1, "46% As 4p, 45% O 2p"], [11.5, 54.5, 1, "79% O 2p"], [13.1, 53.3, 1, "77% O 2p"], [13.5, 47.5, 1, "61% O 2p"], [14.3, 47.7, 1, "65% O 2p, 21% As 4p"], [14.5, 20.6, 1, "43% As 4p, 39% H 1s"], [14.8, 21.3, 1, "42% As 4p, 40% H 1s"], [20.0, 23.6, 1, "46% As 4s, 27% H 1s"], [20.5, 22.0, 1, "50% As 4s, 26% H 1s"], [28.8, 66.2, 1, "72% O 2s"], [30.0, 70.5, 1, "75% O 2s"], [523.1, 793.9, 2, "100% O 1s", "DFT's"]], "BEB_cross_section_Å²": {"12 eV": 0.212, "15 eV": 0.896, "20 eV": 2.31, "30 eV": 4.28, "50 eV": 5.85, "70 eV": 6.17, "100 eV": 5.99, "200 eV": 4.74, "500 eV": 2.78, "1000 eV": 1.68}, "its_peak": {"eV": 73, "Å²": 6.17}, "BEB_rate_coefficient_for_Maxwellian_electrons_m³_per_s": {"kT = 2 eV": 1.4e-16, "kT = 3 eV": 1.2e-15, "kT = 5 eV": 8.2e-15, "kT = 10 eV": 4.3e-14}, "agreement": "Its first level, at 10.18 eV, is 1% above ωB97M-V's vertical ionisation energy. Its peak is 13% above that on Hartree–Fock's levels, and its rate at kT = 3 eV is 6% above theirs."}, "in_ωB97M-V": {"dipole_moment_D": 3.05, "mean_polarisability_Å³": 5.73}, "atoms_in_ωB97X-D3(BJ)_Å": "As 0.000 0.000 0.000; O 1.306 -0.823 -0.635; H 0.430 1.442 0.210; H -0.152 -0.446 1.445", "notes_on_the_results": {"doubts": ["In ωB97M-V, As(O)H2⁺ at the neutral's structure is a mixture of spins (⟨S²⟩ is 0.36, against 0.00 for a pure singlet), and no energy is corrected for that."]}, "run_times": ["ωB97X-D3(BJ) relaxations of a neutral species, with its vibrations, and its single points in four functionals and with spin–orbit coupling, and its ions at that structure, its Hartree–Fock orbitals and its dipole in small fields, in PySCF (4 atoms): 117 s on 4 vCPUs (AMD EPYC).", "ωB97X-D3(BJ) single points of a neutral and its cation, with the neutral's Hartree–Fock orbitals and G0W0 levels, in PySCF (4 atoms): 35 s on 4 vCPUs (AMD EPYC)."]}